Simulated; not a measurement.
{"formula": "La2AgZn5", "space_group": "Cmcm", "property": "orbital make-up of the electronic states", "method": {"name": "r²SCAN, with Löwdin's projections of the states", "program": "our DFT code", "known_error": "In our tests on 61 crystals, our DFT code and VASP agreed within 0.05 eV on a centre and 1 point on a share nine times in ten, but another choice of orbitals often changes a share by 10 to 60% of itself, and typically moves a centre by 0.1 eV, or by 0.3 for an early metal's d and 0.7 for a metal's p."}, "notes": ["Our DFT code projects the states on free atoms' orbitals, made orthogonal by Löwdin's method, and our own script averages over energy, so counts and shares are approximate.", "A shell's centre is the mean energy of the middle 80% of its filled states, over all its element's atoms, and its marks are the means around their 10% and 90% points. Its count includes its share of the bonds, so a formally empty shell has one too.", "In our tests against measurement (in arXiv:1505.05245 and arXiv:2007.11150), r²SCAN put the d states of Zn and Cd 1.6 to 3.2 eV too high.", "Energies are from the Fermi level, and states are counted down to −12 eV, or −17 for La 5d and Zn 3d. A shell may have gaps between its marks, so its centre is a mean and needn't be a level. Weight in a distant band can pull a mark far out, and the centre too.", "Densities of states are of both spins, and are converged to about 5%, except beside narrow peaks and in dips. Those at the Fermi level are averaged over about 0.1 eV, so beside a steep edge they take in its tail.", "The d shell of La is wide enough to take in part of the neighbours' states, so its weight in the filled states and at the Fermi level can be too high.", "The f shell of La is empty in the free atom, so its count is mixed in from other states, and its weight in the filled states and at the Fermi level depends much on the projection."], "caution": "Some of these results are doubtful; see the notes after them.", "values": {"filled_shells": {"La 5d": {"electrons_per_atom": 2.7, "centre_eV": -1.95, "lower_mark_eV": -5.8, "upper_mark_eV": -0.2}, "La 4f": {"electrons_per_atom": 0.2, "centre_eV": -1.37, "lower_mark_eV": -5.2, "upper_mark_eV": -0.1}, "Ag 4d": {"electrons_per_atom": 9.7, "centre_eV": -5.19, "lower_mark_eV": -5.7, "upper_mark_eV": -4.7}, "Zn 3d": {"electrons_per_atom": 10.0, "centre_eV": -7.32, "lower_mark_eV": -7.8, "upper_mark_eV": -6.9}}, "states_at_the_fermi_level_per_eV_per_atom": 0.7, "mean_states_per_eV_per_atom_in_ranges_from_the_fermi_level": {"−1.5 to 0 eV": 0.53, "−0.3 to 0 eV": 0.64, "0 to 0.3 eV": 0.65, "0 to 1.5 eV": 0.53}, "shares_at_the_fermi_level_percent": {"La 5d": 50, "La 4f": 5, "Ag 4d": 1, "Zn 3d": 1, "the rest": 43}, "states_at_the_fermi_level_per_eV_per_atom_of_its_element": {"La 5d": 1.4, "La 4f": 0.15, "Ag 4d": 0.06, "Zn 3d": 0.01}}, "structure": {"cell": {"a": 4.407, "b": 16.691, "c": 9.129}, "sites": [["La", "4a", 0, 0, 0], ["La", "4c", 0, 0.2024, 0.25], ["Ag", "4c", 0, 0.5554, 0.25], ["Zn", "4c", 0, 0.3979, 0.25], ["Zn", "8f", 0, 0.1838, 0.6107], ["Zn", "8f", 0, 0.3451, 0.5152]], "relaxed_in": "r²SCAN", "starting_structure": "a calculated one from the Alexandria database"}, "ground_state": {"method": "r²SCAN", "program": "our DFT code", "energy_above_hull_meV_per_atom": 20, "magnetic_order": "none"}, "notes_on_the_results": {"notes": ["Within 1.5 eV of the Fermi level the density of states, per eV and atom and averaged over about 0.1 eV, is highest (0.73) at +0.50 eV. It stays above half of that from −1.03 to +0.83 eV. Within 1.5 eV of the Fermi level it is lowest (0.28) at +1.00 eV.", "The rest of the states lies in shells that aren't named, such as most elements' outer s, or in no orbital, as between the atoms. At the Fermi level it is so large that the named shells are a poor description. Most metals' empty p shells aren't projected on, so their neighbours' counts and shares take in part of that weight."]}, "run_times": {"this_property": ["Our DFT code, r²SCAN single point with density of states (16 atoms, 256 k-points, 2,048-point k-mesh for the density of states): 1.8 min on 16 vCPUs (AMD EPYC)."]}}